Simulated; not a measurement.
{"formula": "Y3Fe5O12", "space_group": "Ia-3d", "property": "the elastic constants, and the bulk, shear and Young's moduli", "method": {"name": "small strains, starting from the crystal as relaxed in rVV10", "program": "VASP 6.6.1", "run_in": "rVV10", "as_run": ["VASP strained the relaxed crystal, in rVV10."], "in_general": "The cell is strained slightly along each independent direction, its atoms are relaxed, and the elastic constants are read from the stresses, in the ground state's own method and magnetic order. The moduli are Hill's means for a dense polycrystal at 0 K. They say how a perfect crystal gives at first, and nothing of when it yields or breaks. Our DFT code, VASP or ABINIT gives the forces and stresses, and our own scripts fit the constants to them. Outside our DFT code they also relax the atoms, and they correct VASP's stress for its cutoff."}, "notes": ["VASP strained the relaxed crystal, in rVV10."], "structure": {"cell": {"a": 12.438}, "sites": [["Y", "24c", 0.125, 0, 0.25], ["Fe", "16a", 0, 0, 0], ["Fe", "24d", 0.375, 0, 0.25], ["O", "96h", 0.0274, 0.0572, 0.6503]], "relaxed_in": "rVV10", "starting_structure": "a measured one from the Crystallography Open Database"}, "values": {"bulk_modulus_in_GPa": null, "shear_modulus_in_GPa": null, "Young's_modulus_in_GPa": null}, "notes_on_the_results": {"notes": ["Stiffness: no result. A strained cell's calculation didn't finish."]}, "run_times": {"this_calculation": ["The learned potential PET-OMat, finite-difference Hessian to precondition DFT's relaxation, 2 runs (80 atoms): 17 to 18 s each on 4 vCPUs (AMD EPYC).", "VASP, rVV10 relaxation in a fixed cell for the elastic constants, unfinished (80 atoms, 4×4×4 k-mesh, spin-polarised): 5.0 h on 32 vCPUs (Intel Xeon).", "Together these used 160 vCPU-hours."]}}